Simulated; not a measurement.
{"material": "amorphous SiO₂/largely crystalline HfO₂ with an oxide layer of Hg, at 10.9×10¹⁴ cations/cm²", "family": "thinner and thicker dipole layers between amorphous silica and largely crystalline hafnia", "design": {"dopant": "Hg", "codopant": null, "share": 50, "cations": 12}, "added_cations_1e14_per_cm2": {"Hg": 10.88}, "method": "Learned potentials made this structure. NEP89 quenched the two films, and PET-MAD relaxed them, and then, with every mass set to 25 u, melted the middle of the stack at 5000 K, held it at 3200 K for 4.5 ps, cooled it to 1400 K in 9 ps and then to 100 K, and relaxed it. r²SCAN at 500 eV (PAW, Γ point, dipole correction) then relaxed it for up to 12 steps, towards 0.12 eV/Å. Atoms tagged 0 stayed where the potentials put them, and those tagged 2 moved as one body. The undoped stacks' and crystalline oxides' values were calculated beforehand in the DFT code, with the same PAW files. A threshold shift is the vacuum step of a blank, which is the same stack with a layer of HfO₂, less this stack's. The blank's layer has as many cations as this one. What HSE06 adds to the blank is taken from a blank with eight. No cell was tested for whether bonds still join the silica to the hafnia.", "check_against_measurements": "At this dose the method failed its check. With La, Al and Y, mean shifts from the blank were 0.37 V off, where predicting no shift gives 0.29, though the three came out in the measured order. From the stack with no layer, which wasn't the check's zero, they were 0.20 V off. The measured values were interpolated or scaled from other doses, and the other elements and quantities are unchecked at this one. No measured shift was compared for Hg.", "limits": "There is no silicon channel, gate metal or fixed charge, and the layer was put at the interface by hand. The potentials have no explicit long-range electrostatics. PET-MAD's energies favour large dipoles more than r²SCAN's do, so it probably exaggerates differences between layers. The slab's free faces can set its gap. The melt's height is fixed by an assumed volume for each oxide, which the added thickness mostly repeats.", "note": "This is one small glass. Its step scatters from glass to glass by 0.6 to 1.2 V, depending on the layer, so only the mean of many is a prediction. A state's shares are as the DFT code divides it among the atoms, and another division would give other shares.", "zero_of_the_shifts": "The blank only adds HfO₂ to HfO₂, which should shift nothing, yet its vacuum step lies 0.41 ± 0.05 V from that of the stack with no layer, for an unknown cause. So the zero of these shifts is unsure by about that much, and those from the blank were mostly more negative than the measured ones.", "r2SCAN": {"vacuum_step_hafnia_less_silica_eV": -1.202, "slab_gap_eV": 0.223, "highest_filled_state_shares": {"Si": 0.0, "O": 0.95, "Hf": 0.05, "Hg": 0.01}, "lowest_empty_state_shares": {"Si": 0.0, "O": 0.78, "Hf": 0.02, "Hg": 0.2}, "threshold_shift_V": -0.522, "largest_force_left_eV_per_angstrom": 0.452, "dopants": {"Hg": {"effective_coordination_number": 2.27, "oxygen_bond_angstrom": 2.063, "share_of_its_oxygens_on_Si": 0.3, "share_of_its_oxygens_on_Hf": 0.65}}, "Si_O_Si_bridges": 43, "oxygens_on_one_Si": 10, "O_O_bonds": 0}, "structure_from_the_learned_potentials": {"cell_angstrom": [10.5, 10.5, 30.0], "elements": "Si Si O O Si O O Si O Si Si Si O O O O Si Si O O O O Si O O O O O Si O Si O O O O O Si O Si O Si O O O O O O O O O Si O Si Si Si Si O Si O O O O O Si Si O O O O O O Si O O O O O O Hf O O O O O Hf O O Hf O Hf O O Hf O O O Hf Hf O Hf Hf O O Hf O O O O Hf Hf O Hf Hf Hf O O O O Hf O O O O O O O Hf O Hf Hf O O Hf O O O O Hf Hf Hf O Hf O O O Hg O O Hg Hg Hg Hg O Hg O O Hg O O Hg Hg Hg O O O Hg Hg O", "tags": "100111101110010111010010101001011010100111000111111010001110000100111010112212212112222221111121121222211212222121211112221111112122212121211122111111111111111111111111", "positions_angstrom": [[5.726, 1.076, 12.144], [10.06, 7.42, 6.202], [2.42, 7.739, 7.341], [3.8, 8.356, 9.691], [2.44, 2.076, 15.099], [0.602, 3.42, 9.394], [6.11, 5.668, 9.945], [6.4, 3.985, 6.749], [5.975, 0.185, 10.787], [2.728, 1.801, 11.975], [8.232, 2.389, 11.146], [7.18, 6.887, 5.896], [9.618, 8.591, 7.254], [4.347, 1.918, 11.893], [2.889, 2.609, 8.265], [0.728, 9.606, 9.903], [0.458, 3.573, 11.008], [7.47, 4.929, 9.429], [6.654, 5.325, 5.806], [0.004, 5.091, 11.365], [2.307, 5.9, 5.545], [6.117, 7.909, 5.165], [4.856, 5.117, 10.838], [0.992, 3.598, 6.739], [4.228, 3.97, 9.886], [8.722, 7.001, 5.336], [10.125, 7.631, 10.905], [6.251, 1.048, 8.312], [8.091, 9.01, 7.619], [7.117, 1.999, 12.274], [3.432, 8.661, 8.191], [2.266, 0.936, 10.634], [2.455, 1.373, 13.557], [0.709, 1.144, 8.186], [7.703, 3.757, 10.505], [4.889, 4.062, 7.318], [9.38, 6.239, 10.987], [2.571, 5.163, 8.019], [4.986, 8.916, 5.79], [2.111, 8.153, 11.672], [1.665, 0.239, 9.239], [0.204, 9.556, 12.658], [0.806, 8.001, 5.298], [0.138, 6.085, 6.963], [6.625, 2.439, 6.168], [2.074, 8.42, 16.059], [8.261, 1.24, 10.023], [8.146, 6.316, 12.047], [3.981, 2.543, 15.541], [8.735, 5.925, 9.524], [3.591, 7.779, 11.164], [2.778, 10.134, 8.184], [0.654, 8.787, 11.31], [1.266, 2.675, 8.074], [3.678, 4.028, 8.385], [6.469, 0.862, 6.688], [5.111, 4.696, 12.381], [5.056, 2.528, 16.778], [6.51, 1.817, 16.333], [7.447, 4.266, 7.948], [7.717, 10.283, 6.632], [4.834, 8.659, 7.397], [3.55, 8.438, 5.104], [7.006, 0.326, 9.566], [1.484, 5.181, 6.793], [7.299, 7.582, 7.382], [1.872, 3.206, 11.756], [7.696, 9.432, 9.117], [1.83, 1.12, 16.27], [5.354, 0.035, 5.763], [9.768, 2.618, 11.626], [2.321, 7.546, 5.726], [4.776, 8.07, 21.136], [2.269, 0.844, 21.309], [3.621, 4.372, 24.845], [6.066, 7.866, 24.893], [10.323, 4.114, 20.484], [6.386, 6.115, 23.081], [7.502, 0.867, 23.361], [8.389, 4.2, 18.564], [3.665, 6.111, 22.885], [10.332, 2.57, 18.233], [9.277, 3.91, 14.933], [8.919, 9.614, 22.884], [7.503, 4.366, 23.367], [8.873, 7.867, 24.842], [3.62, 0.867, 24.836], [2.254, 7.864, 23.362], [6.061, 0.862, 24.886], [0.499, 5.074, 15.317], [5.138, 9.664, 19.26], [7.193, 1.904, 19.07], [3.554, 9.697, 20.681], [2.258, 2.608, 18.989], [8.867, 0.869, 24.837], [1.587, 3.42, 14.95], [6.478, 4.604, 19.137], [10.167, 6.114, 24.47], [1.928, 6.061, 19.346], [2.254, 4.366, 23.367], [4.919, 9.612, 24.464], [6.384, 2.617, 23.078], [1.139, 9.615, 23.083], [3.264, 2.517, 20.731], [7.761, 0.847, 21.309], [6.065, 4.362, 24.896], [4.166, 7.232, 18.69], [8.913, 2.62, 22.884], [4.916, 6.113, 24.472], [2.251, 0.866, 23.365], [3.664, 2.622, 22.886], [3.56, 6.391, 20.642], [7.506, 7.864, 23.366], [9.086, 2.595, 19.88], [1.135, 6.114, 23.076], [9.727, 6.762, 15.38], [6.111, 6.305, 15.262], [10.052, 0.75, 19.941], [1.102, 0.845, 18.218], [8.871, 4.372, 24.842], [3.667, 9.612, 22.88], [1.134, 2.615, 23.075], [0.738, 5.102, 17.219], [7.671, 9.483, 18.978], [2.363, 7.951, 21.245], [7.037, 6.54, 18.351], [6.253, 0.244, 18.029], [7.593, 8.062, 21.216], [10.166, 9.614, 24.472], [6.199, 7.925, 19.749], [0.816, 7.862, 24.892], [0.81, 0.866, 24.894], [4.916, 2.615, 24.471], [5.862, 9.528, 16.479], [0.814, 4.362, 24.893], [4.604, 1.448, 17.899], [3.623, 7.865, 24.835], [8.93, 9.614, 20.58], [10.165, 2.615, 24.469], [1.115, 4.245, 18.929], [4.96, 3.411, 20.042], [6.272, 2.128, 20.876], [6.39, 9.613, 23.073], [8.913, 6.117, 22.884], [2.388, 10.04, 19.026], [1.362, 7.943, 18.36], [1.793, 6.091, 14.212], [7.473, 3.838, 20.956], [5.494, 7.363, 13.704], [8.408, 6.698, 16.866], [9.224, 9.891, 16.112], [3.872, 9.286, 16.284], [4.734, 8.31, 12.144], [9.976, 6.222, 20.764], [5.607, 5.918, 20.324], [2.613, 4.403, 21.185], [1.145, 8.881, 14.329], [3.63, 6.181, 10.923], [10.174, 8.148, 20.119], [4.863, 6.549, 16.892], [8.369, 5.087, 13.588], [8.185, 3.208, 16.634], [4.71, 0.969, 21.025], [5.587, 0.208, 13.475], [5.44, 3.997, 17.407], [7.277, 10.381, 14.567], [3.352, 5.156, 13.4], [0.075, 9.721, 17.631]]}, "structure_after_r2SCAN": {"cell_angstrom": [10.5, 10.5, 30.0], "elements": "Si Si O O Si O O Si O Si Si Si O O O O Si Si O O O O Si O O O O O Si O Si O O O O O Si O Si O Si O O O O O O O O O Si O Si Si Si Si O Si O O O O O Si Si O O O O O O Si O O O O O O Hf O O O O O Hf O O Hf O Hf O O Hf O O O Hf Hf O Hf Hf O O Hf O O O O Hf Hf O Hf Hf Hf O O O O Hf O O O O O O O Hf O Hf Hf O O Hf O O O O Hf Hf Hf O Hf O O O Hg O O Hg Hg Hg Hg O Hg O O Hg O O Hg Hg Hg O O O Hg Hg O", "tags": "100111101110010111010010101001011010100111000111111010001110000100111010112212212112222221111121121222211212222121211112221111112122212121211122111111111111111111111111", "positions_angstrom": [[5.744, 1.105, 12.121], [10.06, 7.42, 6.202], [2.42, 7.739, 7.341], [3.834, 8.336, 9.678], [2.328, 1.764, 14.903], [0.604, 3.407, 9.398], [6.173, 5.703, 9.896], [6.4, 3.985, 6.749], [5.992, 0.213, 10.775], [2.765, 1.757, 11.881], [8.255, 2.404, 11.134], [7.18, 6.887, 5.896], [9.618, 8.591, 7.254], [4.377, 1.967, 11.882], [2.889, 2.609, 8.265], [0.75, 9.646, 9.95], [0.48, 3.53, 11.011], [7.528, 4.943, 9.408], [6.654, 5.325, 5.806], [0.022, 5.039, 11.376], [2.307, 5.9, 5.545], [6.117, 7.909, 5.165], [4.947, 5.129, 10.798], [0.992, 3.598, 6.739], [4.251, 4.003, 9.876], [8.722, 7.001, 5.336], [10.369, 7.533, 10.782], [6.251, 1.048, 8.312], [8.091, 9.01, 7.619], [7.143, 2.015, 12.265], [3.432, 8.661, 8.191], [2.351, 0.946, 10.534], [2.434, 1.13, 13.365], [0.709, 1.144, 8.186], [7.759, 3.8, 10.524], [4.889, 4.062, 7.318], [9.489, 6.233, 10.913], [2.571, 5.163, 8.019], [4.986, 8.916, 5.79], [2.25, 8.237, 11.717], [1.667, 0.24, 9.211], [0.203, 9.385, 12.691], [0.806, 8.001, 5.298], [0.138, 6.085, 6.963], [6.625, 2.439, 6.168], [2.215, 7.956, 15.942], [8.267, 1.274, 9.994], [8.27, 6.448, 11.98], [3.831, 2.32, 15.362], [8.814, 5.912, 9.472], [3.698, 7.799, 11.168], [2.778, 10.134, 8.184], [0.751, 8.753, 11.309], [1.266, 2.675, 8.074], [3.678, 4.028, 8.385], [6.469, 0.862, 6.688], [5.306, 4.653, 12.305], [4.913, 2.183, 16.57], [6.368, 1.488, 16.104], [7.447, 4.266, 7.948], [7.717, 10.283, 6.632], [4.834, 8.659, 7.397], [3.55, 8.438, 5.104], [7.023, 0.338, 9.553], [1.484, 5.181, 6.793], [7.299, 7.582, 7.382], [1.898, 3.16, 11.739], [7.711, 9.44, 9.121], [1.834, 0.706, 16.029], [5.354, 0.035, 5.763], [9.791, 2.579, 11.636], [2.321, 7.546, 5.726], [4.868, 7.717, 20.919], [2.436, 0.487, 21.108], [3.761, 4.044, 24.639], [6.206, 7.538, 24.687], [10.338, 3.897, 20.031], [6.526, 5.786, 22.875], [7.643, 0.538, 23.155], [8.228, 3.802, 17.903], [3.805, 5.783, 22.679], [10.624, 2.475, 17.827], [9.208, 4.011, 14.932], [9.06, 9.286, 22.678], [7.644, 4.037, 23.161], [9.014, 7.539, 24.636], [3.76, 0.539, 24.63], [2.395, 7.535, 23.157], [6.201, 0.534, 24.68], [0.666, 4.826, 15.276], [5.055, 9.026, 18.854], [7.215, 1.493, 18.801], [3.612, 9.342, 20.433], [2.389, 2.169, 18.832], [9.008, 0.54, 24.631], [1.344, 3.017, 14.794], [6.456, 4.266, 18.805], [10.308, 5.786, 24.264], [1.547, 5.955, 19.36], [2.395, 4.037, 23.161], [5.06, 9.284, 24.258], [6.525, 2.288, 22.873], [1.28, 9.287, 22.877], [3.414, 2.149, 20.521], [7.793, 0.436, 21.123], [6.205, 4.033, 24.69], [3.647, 6.19, 18.427], [9.054, 2.292, 22.679], [5.057, 5.785, 24.266], [2.391, 0.538, 23.159], [3.804, 2.294, 22.68], [3.598, 6.046, 20.465], [7.646, 7.536, 23.16], [9.112, 2.505, 19.16], [1.276, 5.786, 22.87], [9.964, 6.584, 15.482], [6.042, 6.075, 15.172], [9.994, 0.524, 19.416], [1.173, 0.546, 17.998], [9.012, 4.044, 24.636], [3.808, 9.284, 22.674], [1.274, 2.287, 22.869], [1.414, 4.869, 17.037], [7.645, 9.185, 18.843], [2.459, 7.647, 21.042], [6.962, 6.245, 18.105], [6.158, -0.121, 17.888], [7.809, 7.716, 21.008], [10.307, 9.286, 24.266], [6.369, 7.57, 19.64], [0.956, 7.534, 24.686], [0.951, 0.538, 24.688], [5.057, 2.287, 24.266], [5.956, 9.266, 16.242], [0.955, 4.034, 24.687], [4.512, 1.045, 17.643], [3.764, 7.537, 24.629], [8.984, 9.446, 20.332], [10.306, 2.287, 24.264], [1.381, 3.916, 18.737], [5.069, 3.082, 19.858], [6.446, 1.818, 20.646], [6.531, 9.285, 22.867], [9.054, 5.788, 22.678], [2.39, 9.697, 18.817], [1.156, 7.63, 18.089], [1.885, 5.755, 14.07], [7.606, 3.525, 20.499], [5.537, 7.26, 13.654], [8.449, 6.408, 16.762], [9.251, 9.398, 15.794], [3.971, 8.918, 16.125], [4.89, 8.313, 12.106], [10.156, 6.015, 20.731], [5.612, 5.624, 20.034], [2.663, 4.087, 20.835], [1.196, 8.601, 14.301], [3.729, 6.194, 10.991], [10.21, 7.908, 19.801], [4.67, 6.074, 16.68], [8.474, 5.235, 13.517], [7.843, 2.75, 15.671], [4.892, 0.581, 20.551], [5.589, 0.224, 13.437], [5.312, 3.632, 17.196], [7.302, 10.116, 14.329], [3.534, 4.947, 13.328], [0.165, 9.352, 17.316]]}, "run_times": ["melt and quench of 2 cells with the learned potential PET-MAD, 64 runs (168 atoms): 2,185 to 7,542 s each on 4 vCPUs (AMD EPYC, Intel Xeon).", "r²SCAN relaxation, 117 runs (168 atoms): 182 to 1,627 s each on 16 vCPUs (AMD EPYC, Intel Xeon).", "HSE06 single point, 3 runs (168 atoms): 560 to 1,955 s each on 16 vCPUs (AMD EPYC, Intel Xeon)."]}